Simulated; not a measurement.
{"formula": "Ga3Al5", "space_group": "Fmmm", "property": "optical response and colour of a metal", "method": {"name": "r²SCAN", "program": "dft", "known_error": "In our tests on 21 metals, its reflectance near 633 nm missed the measured one by 4 percentage points in the median, but by 19 to 28 in copper, TiN and AuAl₂, and in an earlier test by 38 in VN."}, "notes": ["The spectrum is that of independent particles, without local fields or spin–orbit coupling. The free electrons' damping isn't calculated, but taken as 0.1 eV. The transitions between bands are smeared by 0.1 eV, and their lifetimes, which would smooth peaks and dips, are left out.", "A reflectance is a flat surface's at normal incidence, and the colour is that of its mirror reflection in daylight. They and ε are means over polarisations. The film is free-standing and has that mean ε, and the sunlight is AM1.5G. The sphere is far smaller than the wavelength, and a value for a range is a mean over photon energy.", "The lowest plasmon is taken as the first energy at which ε₁ rises through zero with an ε₂ under 2, or under 5 if that zero is sharp. The strongest peak of energy loss can lie far higher. Over 8 eV ε₁ often grazes zero, so the plasmon can be many eV wide, and another zero could have counted. Its energy hasn't been tested against measurement."], "values": {"unscreened_plasma_energy_of_free_electrons_eV": 12.08, "least_unscreened_plasma_energy_over_polarisations_eV": 11.9, "polarisation_of_plasmon_and_onset": "none, as they are those of the mean ε", "lowest_plasmon_eV": 14.94, "interband_onset_eV": null, "reflectance_percent": {"450 nm": 93, "550 nm": 92, "633 nm": 92, "650 nm": 91}, "permittivity_at_633_nm": {"ε1": -62, "ε2": 24}, "interband_ε2": {"0.5 eV": 107, "0.75 eV": 51, "1 eV": 38, "1.25 eV": 45, "1.5 eV": 41, "2 eV": 21, "3 eV": 5.1, "5 eV": 1.0}, "plasmonic_quality_−ε1/ε2_at_633_nm": 2.5, "colour_CIELAB": {"L*": 97, "a*": 0, "b*": -1, "C*": 1}, "sunlight_absorbed_by_an_opaque_piece_percent": 8, "daylight_through_a_10_nm_film_percent": 7, "width_of_hyperbolic_range_eV": 0.0, "absorption_of_a_small_sphere_in_water_um2_per_um3": {"400 to 700 nm": 1.9, "700 to 1350 nm": 0.72}, "mean_interband_ε2_from_800_to_2500_nm": 49}, "structure": {"cell": {"a": 5.767, "b": 7.865, "c": 11.54}, "sites": [["Ga", "4a", 0, 0, 0], ["Ga", "8i", 0, 0, 0.2526], ["Al", "4b", 0, 0, 0.5], ["Al", "16j", 0.25, 0.25, 0.1244]], "relaxed_in": "r²SCAN", "starting_structure": "a calculated one from the Alexandria database"}, "ground_state": {"method": "r²SCAN", "program": "dft", "energy_above_hull_meV_per_atom": 76, "magnetic_order": "none"}, "notes_on_the_results": {"notes": ["The free electrons' plasma energy is 12.08 eV (12.2 along a, 11.9 along b and 12.1 along c). With the transitions between bands, the lowest plasmon lies at 14.94 eV, where the mean ε₁ rises through zero and ε₂, with the free electrons' part, is 0.04.", "The mean ε₂ of the transitions between bands is already over 1 at 0.3 eV, the lowest energy that is looked at, so no onset is given. A clear window, in which it stays under 1 just above the plasmon, is looked for only where the plasmon lies under 5 eV.", "At 633 nm, depending on the polarisation, it reflects 93% along a, 88% along b and 93% along c, a contrast of 5 points.", "The absorption of a small sphere of it in water has no strong, clear peak between 0.5 and 5 eV, but rises to 17 μm² per μm³ by 5 eV. The sphere's plasmon needs ε₁ near −3.5 and a small ε₂."]}, "run_times": {"this_property": ["r²SCAN single point with independent-particle optics (8 atoms, 480 k-points, 240-point k-mesh for the optics, 72 bands, k·p interpolation between the k-points): 4.8 min on 4 vCPUs (AMD EPYC)."]}}